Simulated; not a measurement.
{"formula": "Ac5Ta2O12", "space_group": "C2/m", "property": "refractive index and optical absorption", "method": {"name": "r²SCAN by independent particles, moved to HSE06's gap, without excitons, local fields, phonons or spin–orbit coupling", "program": "dft", "known_error": "We have no test on magnets, and in our tests on 54 other crystals with direct gaps over 1.2 eV, it missed the refractive index measured below the gap by 3% on average."}, "notes": ["In a magnet one shift for all transitions is crude, and those within an ion's own shell, which colour many such crystals, are missing.", "Spin–orbit coupling, which is left out, may change the gap and this spectrum.", "The onsets share the error of HSE06's gap. We have no test on such magnets, and in our tests on 44 magnetic insulators of 3d metals HSE06 missed the measured gap by 0.7 eV on average.", "The remaining notes are on the crystal's structure and ground state.", "r²SCAN can choose the wrong magnetic order, or give one to a crystal that really has none."], "caution": "Some of these results are doubtful; see the notes after them.", "structure": {"cell": {"a": 13.351, "b": 6.249, "c": 8.116, "beta": 107.32}, "sites": [["Ac", "2a", 0, 0, 0], ["Ac", "4i", 0.3079, 0, 0.6661], ["Ac", "4i", 0.3111, 0, 0.1429], ["Ta", "4h", 0, 0.233, 0.5], ["O", "4i", 0.0016, 0, 0.6779], ["O", "4i", 0.4985, 0, 0.6628], ["O", "8j", 0.1535, 0.259, 0.5749], ["O", "8j", 0.1564, 0.2494, 0.0805]], "relaxed_in": "r²SCAN", "starting_structure": "a calculated one from the Alexandria database"}, "values": {"refractive_index_at_long_wavelengths": 2.08, "electronic_permittivity": 4.34, "refractive_index_at_589_nm": 2.03, "refractive_index_at_589_nm_by_polarisation": {"along c": 1.94, "along b": 2.07, "perpendicular to the bc plane": 2.08}, "birefringence_at_long_wavelengths": 0.257, "birefringence_at_589_nm": 0.138, "abbe_number": null, "onset_of_direct_absorption_at_1_per_μm_eV": 1.76, "onset_above_band_gap_eV": 0.03, "onset_of_direct_absorption_at_10_per_μm_eV": 1.76, "direct_absorption_at_589_nm_per_μm": 0.037, "efficiency_of_an_ideal_solar_cell_0.5_μm_thick_by_direct_absorption_percent": 11.4}, "ground_state": {"method": "r²SCAN", "program": "dft", "energy_above_hull_meV_per_atom": 38, "magnetic_order": "antiferromagnetic"}, "notes_on_the_results": {"notes": ["Every transition is moved up by 0.76 eV, which makes the least direct gap 1.76 eV, as in HSE06. The band gap in HSE06 is 1.73 eV, and without phonons nothing is absorbed between the two.", "The transition across r²SCAN's least direct gap is weak: its Kane energy 2|p|²/m is 0.16 eV, as a mean over polarisations. No transition at that point up to 3.0 eV higher has a mean Kane energy of 1 eV. But absorption is strong just above that gap, so the transition across the least direct gap doesn't describe the edge.", "Some polarisation reaches 1 per μm at 1.76 eV, and each has done so by 2.39 eV. But they don't all reach it at once until 3.79 eV.", "Up to 9 eV, the mean ε₂, smoothed by 0.1 eV, has peaks of 3.8 at 2.9 eV, 4.0 at 7.1 eV and 3.7 at 7.8 eV.", "Light of 589 nm lies above the direct gap, so the index there is the real part of a complex one, which we haven't tested and which can change fast with the wavelength. The mean index rises by 0.5801 from 656 to 486 nm, for an Abbe number of 1.8, which doesn't count, since the crystal absorbs at or near those wavelengths.", "Sunlight (AM1.5G) offers 21.7 mA/cm² above the band gap of 1.73 eV, of which a film 500 nm thick on a mirror, with no reflection at its front, absorbs 8.8. With only the radiative loss of a perfect absorber with that gap, a film's efficiency would be 11.4%.", "The remaining notes are on the crystal's structure and ground state.", "Where a spin is spread over several atoms, as here, the gap in r²SCAN was typically about half of HSE06's in our tests."]}, "run_times": {"this_property": ["HSE06 single point with band energies (38 atoms, 8 k-points, bands at 3 k-points, spin-polarised): 2.3 min on 32 vCPUs (Intel Xeon).", "r²SCAN single point with independent-particle optics (38 atoms, 144 k-points, 270 empty bands, k·p interpolation between the k-points, spin-polarised): 2.1 h on 32 vCPUs (Intel Xeon).", "r²SCAN single point with independent-particle optics (38 atoms, 144 k-points, 1 k-point for the optics, 191 empty bands, spin-polarised): 12 min on 16 vCPUs (Intel Xeon).", "Together these used 73 vCPU-hours."]}}